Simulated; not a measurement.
{"formula": "Cu2FeInS4", "space_group": "I-42m", "property": "orbital make-up of the electronic states", "method": {"name": "r²SCAN, with Löwdin's projections of the states", "program": "our DFT code", "known_error": "In our tests on 61 crystals, our DFT code and VASP agreed within 0.05 eV on a centre and 1 point on a share nine times in ten, but another choice of orbitals often changes a share by 10 to 60% of itself, and typically moves a centre by 0.1 eV, or by 0.3 for an early metal's d and 0.7 for a metal's p."}, "notes": ["Our DFT code projects the states on free atoms' orbitals, made orthogonal by Löwdin's method, and our own script averages over energy, so counts and shares are approximate.", "A shell's centre is the mean energy of the middle 80% of its filled states, over all its element's atoms, and its marks are the means around their 10% and 90% points. Its count includes its share of the bonds, so a formally empty shell has one too.", "Energies are from the valence-band top, and states are counted down to −12 eV, or −17 for In 5s, In 5p and S 3p. A shell may have gaps between its marks, so its centre is a mean and needn't be a level. Weight in a distant band can pull a mark far out, and the centre too.", "The shares of the highest filled and the lowest empty state are means over any states that are degenerate with them. Those within 0.3 eV can differ, since a flatter band nearby can outweigh that state.", "The rest of the states lies in shells that aren't named, such as most elements' outer s, or in no orbital, as between the atoms. Most metals' empty p shells aren't projected on, so their neighbours' counts and shares take in part of that weight.", "These states are calculated without spin–orbit coupling, which would split In 5p.", "The remaining notes are on the crystal's structure and ground state.", "r²SCAN can choose the wrong magnetic order, or give one to a crystal that really has none."], "caution": "The crystal's structure or ground state is in some doubt; see the notes after the results.", "structure": {"cell": {"a": 5.418, "c": 10.717}, "sites": [["Cu", "4d", 0, 0.5, 0.25], ["Fe", "2a", 0, 0, 0], ["In", "2b", 0, 0, 0.5], ["S", "8i", 0.234, 0.234, 0.1324]], "relaxed_in": "r²SCAN", "starting_structure": "a calculated one from the Alexandria database"}, "values": {"filled_shells": {"Cu 3d": {"electrons_per_atom": 9.7, "centre_eV": -1.93, "lower_mark_eV": -3.9, "upper_mark_eV": -0.7}, "Fe 3d": {"electrons_per_atom": 6.2, "centre_eV": -4.21, "lower_mark_eV": -5.7, "upper_mark_eV": -1.2}, "In 5s": {"electrons_per_atom": 1.0, "centre_eV": -7.23, "lower_mark_eV": -14.0, "upper_mark_eV": -3.2}, "In 5p": {"electrons_per_atom": 1.6, "centre_eV": null, "lower_mark_eV": null, "upper_mark_eV": -1.9}, "S 3p": {"electrons_per_atom": 4.9, "centre_eV": -3.88, "lower_mark_eV": -5.9, "upper_mark_eV": -0.9}}, "shares_within_0.3_eV_of_the_valence_band_top_percent": {"S 3p": 42, "Cu 3d": 41, "Fe 3d": 11, "In 5p": 1, "the rest": 3}, "shares_within_0.3_eV_of_the_conduction_band_bottom_percent": {"Fe 3d": 77, "S 3p": 9, "Cu 3d": 4, "In 5s": 3, "In 5p": 2, "the rest": 6}, "shares_of_the_highest_filled_state_percent": {"S 3p": 43, "Cu 3d": 30, "Fe 3d": 22, "In 5s": 2, "the rest": 3}, "shares_of_the_lowest_empty_state_percent": {"Fe 3d": 76, "In 5s": 8, "S 3p": 6, "Cu 3d": 2, "In 5p": 1, "the rest": 6}}, "ground_state": {"method": "r²SCAN", "program": "our DFT code", "energy_above_hull_meV_per_atom": 21, "magnetic_order": "antiferromagnetic"}, "notes_on_the_results": {"notes": ["Part of In 5p lies far down, among the s bands, which pull its lower mark down to −13.7 eV, and can pull its centre too, which comes out at −6.71 eV, so neither is given as a value.", "The remaining notes are on the crystal's structure and ground state.", "A non-collinear magnetic order, of which none was calculated, is likely to be lower.", "Without a U, the gap in r²SCAN of a compound with moments on an open d shell can be several times too narrow."]}, "run_times": {"this_property": ["Our DFT code, r²SCAN single point with density of states (16 atoms, 6×6×6 k-mesh, 12×12×12 k-mesh for the density of states, spin-polarised): 8.0 min on 16 vCPUs (AMD EPYC)."]}}